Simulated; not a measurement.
{"formula": "Ba2RhPt4Sb3", "space_group": "P-4m2", "property": "plasma frequency and Fermi velocity", "method": {"name": "r²SCAN", "program": "The DFT code and BoltzTraP2 26.3.1", "known_error": "In our tests on 28 metals, its plasma frequencies missed the measured ones by 13% in the median and were mostly too high, most of all in the magnets Fe and FeSn, at 1.7 and 2.6 times the measured."}, "notes": ["BoltzTraP2 interpolated the bands from 228 irreducible k-points. The sums over the Fermi surface are at 300 K, without spin–orbit coupling. The plasma frequency is Drude's, unscreened. All electrons are taken to have one mean free path λ, which isn't calculated. Correlations that make electrons heavier are left out.", "These are the figures of the magnetic order that is given, and can change much with that order.", "The remaining notes are on the crystal's structure and ground state.", "The magnetic orders were compared without spin–orbit coupling, which is strong on Rh, and can change which is lowest.", "r²SCAN can give a metal moments that are too large, or that the real one lacks, and can choose the wrong order."], "values": {"plasma_frequency_eV": 3.62, "rms_fermi_velocity_1e5_m_per_s": 4.55, "resistivity_times_mean_free_path_1e-16_ohm_m2": 18.3, "lowest_plasma_frequency_eV": 2.44, "highest_plasma_frequency_eV": 4.08, "resistivity_times_mean_free_path_along_best_axis_1e-16_ohm_m2": 14.8, "resistivity_times_mean_free_path_along_worst_axis_1e-16_ohm_m2": 34.7, "spin_polarisation_of_current_percent": 11}, "structure": {"cell": {"a": 4.703, "c": 10.55}, "sites": [["Ba", "2g", 0, 0.5, 0.2456], ["Rh", "1a", 0, 0, 0], ["Pt", "1c", 0.5, 0.5, 0.5], ["Pt", "1d", 0, 0, 0.5], ["Pt", "2g", 0, 0.5, 0.8817], ["Sb", "1b", 0.5, 0.5, 0], ["Sb", "2g", 0, 0.5, 0.6262]], "relaxed_in": "r²SCAN", "starting_structure": "a calculated one from the Alexandria database"}, "ground_state": {"method": "r²SCAN", "program": "dft", "energy_above_hull_meV_per_atom": 95, "magnetic_order": "ferromagnetic"}, "notes_on_the_results": {"notes": ["The plasma frequency is 4.08 eV in the ab plane and 2.44 along c, with a root mean square of 3.62.", "The resistivity times λ is 14.8 × 10⁻¹⁶ Ω m² in the ab plane and 34.7 along c, with a harmonic mean of 18.3.", "The mean plasma frequency is 2.70 eV for the majority spin and 2.42 eV for the minority spin, which add in squares. In these sums the two spins have 0.26 and 0.30 states per eV and atom, with root-mean-square velocities of 4.99 and 4.14 × 10⁵ m/s. With one relaxation time, the current's spin polarisation is 11%, in favour of the majority spin."]}, "run_times": {"this_property": ["r²SCAN single point with band energies, 5 runs (10 atoms, 512 k-points, spin-polarised): from 47 s (bands at 105 k-points) to 2.2 min (bands at 320 k-points) on 16 vCPUs, summing to 6.5 min.", "BoltzTraP2, band interpolation and Boltzmann transport, 3 runs (10 atoms, 16 bands): from 5 s (40 irreducible k-points) to 6 s (228 irreducible k-points) on 4 vCPUs (Intel Xeon), summing to 17 s.", "Together these used 1.8 vCPU-hours."]}}